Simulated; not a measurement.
{"formula": "K2Li2ZrO4", "space_group": "C2/m", "property": "effective masses", "method": {"name": "r²SCAN without spin–orbit coupling or phonons, as the bare bands' conductivity masses, averaged over each edge's carriers at 300 K", "program": "The DFT code and BoltzTraP2 26.3.1", "known_error": "We have no test on bands as narrow as its holes', whose masses depend strongly on the functional, and whose real carriers often hop as small polarons, while in our tests the electrons' masses of 12 semiconductors were 8% off HSE06's."}, "notes": ["A carrier's mass is the harmonic mean over directions.", "The distance to the next band is the least at one k-point, among the states within 0.1 eV of the edge.", "Coordinates of k are in the reciprocal axes of the conventional cell.", "The remaining notes are on the crystal's structure and ground state.", "The gap in r²SCAN is typically 20 to 30% too narrow, by our tests."], "values": {"electron_mass_mₑ": 1.2, "electron_masses_by_direction_mₑ": {"along b": 0.6, "at 2° from c": 1.2, "at 2° from the normal to the bc plane": 16}, "electron_density_of_states_mass_mₑ": 1.9, "effective_density_of_conduction_states_at_300_K_per_cm3": 6.6e+19, "conduction_bottom_at": "zone-boundary point k = (1, 0, 0)", "distance_to_the_next_conduction_band_eV": 1.03, "hole_mass_mₑ": 3.8, "hole_masses_by_direction_mₑ": {"at 4° from a": 1.9, "along b": 4.9, "at 4° from the normal to the ab plane": 14}, "hole_density_of_states_mass_mₑ": 4.8, "effective_density_of_valence_states_at_300_K_per_cm3": 2.6e+20, "valence_top_at": "zone-boundary point k = (1, 0, −0.5)", "distance_to_the_next_valence_band_eV": 0.01}, "structure": {"cell": {"a": 12.031, "b": 3.292, "c": 6.265, "beta": 110.34}, "sites": [["K", "4i", 0.14, 0, 0.5624], ["Li", "4i", 0.3178, 0, 0.0172], ["Zr", "2a", 0, 0, 0], ["O", "4i", 0.1866, 0, 0.1373], ["O", "4i", 0.4834, 0, 0.209]], "relaxed_in": "r²SCAN", "starting_structure": "a calculated one from the Alexandria database"}, "ground_state": {"method": "r²SCAN", "program": "dft", "energy_above_hull_meV_per_atom": 1, "magnetic_order": "none"}, "run_times": {"this_property": ["r²SCAN single point with band energies (9 atoms, 80 k-points, bands at 138 k-points): 15 s on 4 vCPUs (Intel Xeon).", "r²SCAN single point with band energies, 4 runs (9 atoms, 80 k-points): from 6 s (bands at 257 k-points) to 12 s (bands at 320 k-points) on 16 vCPUs (Intel Xeon), summing to 34 s.", "BoltzTraP2, band interpolation and Boltzmann transport (9 atoms, 5 bands, 651 irreducible k-points): 19 s on 4 vCPUs (Intel Xeon).", "Together these used 11 vCPU-minutes."]}}